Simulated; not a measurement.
{"formula": "Ti3Ni4Zn", "space_group": "R-3m", "property": "surface energy and work function", "of": {"face": "(0 0 0 1)", "termination": "half a plane of Zn, with Ni at 0.95 Å beneath it as cut"}, "method": {"name": "r²SCAN on a slab", "program": "dft", "known_error": "In our r²SCAN tests, work functions were 0.2 eV too low on average and up to 0.7 (37 faces of 16 crystals), and five elements' mean surface energies within 21% of measurement; compounds' are untested."}, "notes": ["The slab has no spin, so any moment that Ni would take up at the face is left out.", "The surface stress is rough: in our test on one face of a metal, it went from 0.8 to 1.9 N/m with the mesh and the thickness.", "The cut leaves half of one plane on each side, and a face that ends in a whole plane can have very different values.", "The cut breaks 26.6 Ni–Zn (2.59 to 2.72 Å), 19.9 Ti–Zn (2.89 Å) and 13.3 Ti–Ni (2.54 Å) bonds per nm², for the two new faces together.", "The slab is bare and stoichiometric. A learned potential (PET-OMat) chose its cut and starting positions, from which r²SCAN relaxed it. A reconstruction may have been missed, and no other thickness was tried."], "structure": {"cell": {"a": 4.17, "c": 20.576}, "sites": [["Ti", "3a", 0, 0, 0], ["Ti", "6c", 0, 0, 0.2442], ["Ni", "6c", 0, 0, 0.1205], ["Ni", "6c", 0, 0, 0.3676], ["Zn", "3b", 0, 0, 0.5]], "relaxed_in": "r²SCAN", "starting_structure": "a calculated one from the Alexandria database", "slab": {"atoms": 32, "thickness_A": 13.7, "surface_cell": {"a": 4.17, "b": 7.22, "gamma": 90.0}}}, "values": {"surface_energy_J_per_m2": 1.83, "work_function_eV": 4.63, "tensile_surface_stress_averaged_over_directions_N_per_m": 0.8, "outer_atoms_move_out_from_slab_middle_A": {"Zn": -0.24}}, "ground_state": {"method": "r²SCAN", "program": "dft", "energy_above_hull_meV_per_atom": 30, "magnetic_order": "none"}, "notes_on_the_results": {"notes": ["Another cut of this face gives 1.87 J/m², as the mean of its two sides."]}, "run_times": {"this_property": ["The learned potential PET-OMat, first guess at the structure, which DFT may not use (8 atoms): 12 s on 4 vCPUs (AMD EPYC).", "The learned potential PET-OMat, screening and relaxations of candidate slabs, 3 runs (at most 112 atoms): from 55 s (1 face) to 4.1 min (14 faces) on 16 vCPUs (AMD EPYC), summing to 6.1 min.", "r²SCAN relaxation in a fixed cell, 2 runs (cell with vacuum, 5 steps): 80 s (16 atoms, 81 k-points) and 2.7 min (32 atoms, 45 k-points) on 4 vCPUs (Intel Xeon).", "r²SCAN relaxation in a fixed cell, 4 runs (cell with vacuum): from 43 s (24 atoms, 45 k-points, 5 steps) to 2.1 min (48 atoms, 25 k-points, 5 steps) on 16 vCPUs, summing to 5.2 min.", "r²SCAN single point, 5 runs: from 42 s (16 atoms, 169 k-points, cell with vacuum) to 4.9 min (16 atoms, 1,040 k-points) on 4 vCPUs, summing to 10 min.", "r²SCAN single point, 7 runs: from 27 s (8 atoms, 2,080 k-points) to 2.8 min (48 atoms, 56 k-points, cell with vacuum) on 16 vCPUs (AMD EPYC), summing to 8.6 min.", "Together these used 6.3 vCPU-hours.", "These runs were for 6 cuts of its faces together."]}}